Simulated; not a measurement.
{"formula": "Sr5CaAl2O8F2", "space_group": "Fmm2", "property": "electronic permittivity and Born charges", "method": {"name": "HSE06 perturbation theory, with the ions held, on the structure from r²SCAN", "program": "dft", "known_error": "In our tests of HSE06 on 19 crystals without moments, the electronic permittivity was typically 2% from the measured one, and at worst 35% too low."}, "notes": ["The indices and the reflectance, at normal incidence, hold well below the gap and above the vibrations, and the polarisability is by Clausius and Mossotti's relation. A single permittivity is a mean over directions, and the single index and the reflectance follow from the mean electronic permittivity. The principal indices are listed lowest first, and the birefringence is their spread.", "Tensors have x along a and y in the plane of a and b, and a Born tensor is that of the atom at its site's listed position, with a row for each direction of the field. An element's sites are numbered in the structure's order.", "The structure's stability wasn't tested in HSE06.", "The remaining notes are on the crystal's structure and ground state.", "The gap in r²SCAN is typically 20 to 30% too narrow, by our tests."], "structure": {"cell": {"a": 9.514, "b": 11.077, "c": 9.41}, "sites": [["Sr", "4a", 0, 0, 0], ["Sr", "8b", 0.25, 0.25, 0.0903], ["Sr", "8d", 0.1678, 0, 0.3359], ["Ca", "4a", 0, 0, 0.6623], ["Al", "8c", 0, 0.2497, 0.3366], ["O", "8c", 0, 0.1471, 0.4831], ["O", "8c", 0, 0.1466, 0.1934], ["O", "16e", 0.1418, 0.1473, 0.8327], ["F", "8d", 0.2441, 0, 0.5872]], "relaxed_in": "r²SCAN", "starting_structure": "a calculated one from the Materials Project"}, "values": {"electronic_permittivity": 3.1, "refractive_index": 1.76, "principal_refractive_indices": [1.757, 1.761, 1.762], "birefringence": 0.006, "reflectance_below_the_gap": 0.076, "electronic_polarisability_Å3_per_formula_unit": 24.4, "electronic_permittivity_tensor": [[3.11, 0, 0], [0, 3.09, 0], [0, 0, 3.1]], "born_charges_e": [{"site": "Sr1", "mean": 2.44, "tensor": [[2.14, 0, 0], [0, 2.53, 0], [0, 0, 2.65]]}, {"site": "Sr2", "mean": 2.48, "tensor": [[2.6, -0.02, 0], [-0.01, 2.26, 0], [0, 0, 2.58]]}, {"site": "Sr3", "mean": 2.45, "tensor": [[2.67, 0, 0], [0, 2.49, 0], [0.01, 0, 2.19]]}, {"site": "Ca", "mean": 2.42, "tensor": [[2.16, 0, 0], [0, 2.49, 0], [0, 0, 2.61]]}, {"site": "Al", "mean": 2.43, "tensor": [[2.27, 0, 0], [0, 2.72, -0.01], [0, -0.01, 2.3]]}, {"site": "O1", "mean": -2.1, "tensor": [[-1.88, 0, 0], [0, -2.19, 0.22], [0, 0.25, -2.23]]}, {"site": "O2", "mean": -2.11, "tensor": [[-1.9, 0, 0], [0, -2.19, -0.23], [0, -0.26, -2.25]]}, {"site": "O3", "mean": -2.11, "tensor": [[-2.25, 0.27, 0.04], [0.24, -2.2, 0.04], [0.04, 0.05, -1.88]]}, {"site": "F", "mean": -1.36, "tensor": [[-1.4, 0, -0.05], [0, -1.2, 0], [-0.02, 0, -1.47]]}]}, "ground_state": {"method": "r²SCAN", "program": "dft", "energy_above_hull_meV_per_atom": 9, "magnetic_order": "none"}, "run_times": {"this_property": ["HSE06 single point (18 atoms, 16 k-points): 17 s on 16 vCPUs (AMD EPYC).", "HSE06 DFPT permittivity and Born charges with their ground state (18 atoms, 16 k-points, further k-points of its own for the field's response): 58 s on 16 vCPUs (AMD EPYC).", "Together these used 20 vCPU-minutes."]}}